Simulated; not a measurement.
{"formula": "CaNi2Sn2", "space_group": "C2/m", "property": "plasma frequency and Fermi velocity", "method": {"name": "r²SCAN", "program": "The DFT code and BoltzTraP2 26.3.1", "known_error": "In our tests on 28 metals, its plasma frequencies missed the measured ones by 13% in the median and were mostly too high, most of all in the magnets Fe and FeSn, at 1.7 and 2.6 times the measured."}, "notes": ["BoltzTraP2 interpolated the bands from 614 irreducible k-points. The sums over the Fermi surface are at 300 K, without spin–orbit coupling. The plasma frequency is Drude's, unscreened. All electrons are taken to have one mean free path λ, which isn't calculated. Correlations that make electrons heavier are left out."], "values": {"plasma_frequency_eV": 4.51, "rms_fermi_velocity_1e5_m_per_s": 5.28, "resistivity_times_mean_free_path_1e-16_ohm_m2": 13.4, "lowest_plasma_frequency_eV": 3.93, "highest_plasma_frequency_eV": 5.1, "resistivity_times_mean_free_path_along_best_axis_1e-16_ohm_m2": 10.2, "resistivity_times_mean_free_path_along_worst_axis_1e-16_ohm_m2": 17.1}, "structure": {"cell": {"a": 10.608, "b": 4.232, "c": 4.704, "beta": 107.03}, "sites": [["Ca", "2a", 0, 0, 0], ["Ni", "4i", 0.2556, 0, 0.8513], ["Sn", "4i", 0.3512, 0, 0.4096]], "relaxed_in": "r²SCAN", "starting_structure": "a calculated one, made by putting other elements into a structure from the Materials Project or the Crystallography Open Database and relaxing it with the learned potential PET-OMat"}, "ground_state": {"method": "r²SCAN", "program": "dft", "energy_above_hull_meV_per_atom": 22, "magnetic_order": "none"}, "notes_on_the_results": {"notes": ["The plasma frequency is 5.10 eV along b, 4.43 at 15° from the normal to the bc plane and 3.93 at 15° from c, with a root mean square of 4.51. On their own k-mesh, these sums have 0.56 states per eV and atom at the Fermi level.", "The resistivity times λ is 10.2 × 10⁻¹⁶ Ω m² along b, 15.0 at 12° from the normal to the bc plane and 17.1 at 12° from c, with a harmonic mean of 13.4."]}, "run_times": {"this_property": ["r²SCAN single point with band energies, 2 runs (5 atoms, 420 k-points): 22 s (bands at 216 k-points) and 27 s (bands at 320 k-points) on 4 vCPUs (AMD EPYC).", "r²SCAN single point with band energies (5 atoms, 420 k-points, bands at 614 k-points): 11 s on 16 vCPUs (AMD EPYC).", "BoltzTraP2, band interpolation and Boltzmann transport, 2 runs (5 atoms, 4 bands): 8 s (216 irreducible k-points) and 10 s (614 irreducible k-points) on 4 vCPUs (AMD EPYC).", "Together these used 7.4 vCPU-minutes."]}}